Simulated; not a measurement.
{"formula": "CrCoRu2", "space_group": "P4/mmm", "property": "magnetic ground state among collinear orders", "method": {"name": "r²SCAN", "program": "dft", "known_error": "On metals of V to Ni other than oxides and halides in our tests, it told rightly whether a magnet has a net moment or is an antiferromagnet in 82 of 96, made strong magnets' net moments 14% too large on average, and gave moments to 13 of 22 that have no magnetic order. Its competing phases and elements may have used any of our builds. Put on one zero, their energies agreed within 0.13 meV per atom in nine of ten, but about one magnetic run in fifty ended in another state."}, "notes": ["The moments are spins alone, and a site's is that within a sphere whose radius is about 0.4 of its atom's shortest bond.", "Moments that are too large can reverse the polarisation's sign, as they do in iron.", "r²SCAN puts the magnetic metals Cr, Fe and Co too low in energy beside many of their compounds, so one that has been made can seem unstable, most of all where that element is among its competing phases.", "In our tests r²SCAN made most magnetic metals' net moments too large, a few by over half. A weak moment can be several times too large, and even a large one may not be real."], "caution": "Some of these results are doubtful; see the notes after them.", "structure": {"cell": {"a": 3.775, "c": 3.59}, "sites": [["Cr", "1a", 0, 0, 0], ["Co", "1c", 0.5, 0.5, 0], ["Ru", "2e", 0, 0.5, 0.5]], "relaxed_in": "r²SCAN", "starting_structure": "a calculated one from the Alexandria database"}, "values": {"magnetic_order": "ferrimagnetic", "kind_of_order_is_decided_in_this_method": true, "net_moment_μB_per_formula_unit": 0.41, "magnetisation_T": 0.094, "site_moments_μB": {"Cr": -2.56, "Co": 1.57, "Ru": 0.79}, "spin_polarisation_at_fermi_level_percent": -11, "list_of_orders": [{"order": "the ground state's order (spins opposed in all of the Co–Cr pairs at 2.67 Å, none of the Cr–Cr pairs at 3.59 Å and none of the Co–Co pairs at 3.59 Å)", "energy_meV_per_magnetic_atom": 0}, {"order": "spins opposed in all of the Co–Cr pairs at 2.67 Å, all of the Cr–Cr pairs at 3.59 Å and all of the Co–Co pairs at 3.59 Å", "energy_meV_per_magnetic_atom": 112}, {"order": "spins opposed in half of the Co–Cr pairs at 2.67 Å, all of the Cr–Cr pairs at 3.59 Å and none of the Co–Co pairs at 3.59 Å", "energy_meV_per_magnetic_atom": 143}]}, "ground_state": {"method": "r²SCAN", "program": "dft", "energy_above_hull_meV_per_atom": 128}, "notes_on_the_results": {"notes": ["By their coarse meshes of k-points, the list's energies can be several meV off.", "The polarisation is averaged over about 0.1 eV, and is negative since it favours the minority spin.", "Spins are opposed in all of the Co–Cr pairs at 2.67 Å and in none of the Co–Co pairs at 3.59 Å.", "This is the lowest state found from 12 collinear starts. The list's distances and energies, per Cr or Co atom, are from rougher runs with fewer k-points, on the structure relaxed from parallel spins. Some spins of a parallel start turned over by themselves, so there is no relaxed parallel state to compare with. The list leaves out further states, from +156 up.", "The ground state leaves out spin–orbit coupling, which is strong on Ru, and can change or remove the moments, and with them the order and any gap."]}}